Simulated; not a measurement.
{"material": "amorphous Si₉₂O₈ at 2.261 g/cm³", "family": "covalent amorphous films", "design": {"base": "Si", "second": "O", "second_percent": 8, "third": null, "third_percent": 0, "fourth": null, "fourth_percent": 0, "packing": 96}, "nominal_atomic_percent": {"O": 8.0, "Si": 92.0}, "method": "One cell of this glass, which learned potentials quenched from the melt and DFT then relaxed. One cell's values scatter about the glass's. Springs hindered gas molecules from forming while it was hot, and where there is Si they also hinder any O from bonding to C or H. The density is an input. So fast a quench leaves far more dangling bonds than a real film has, and the composition may really crystallise or unmix. VASP then calculated the cells in r²SCAN+rVV10 at one k-point, without spin. A learned potential proposes how the ions follow a strain or a field, and directions in which it slides are pinned. That can leave one cell's modulus a fifth too high. The moduli are Voigt's averages, an upper bound. Neighbours are counted within 0.4 Å of the sum of their covalent radii but not across four-membered rings, and their means are over the atoms other than hydrogen. The mean bond length averages each kind of bond's median, and leaves out bonds to hydrogen. The formation energy is from the elements' crystals and molecules, with no correction. The electrons' responses are plain r²SCAN's. The spectrum is of independent electrons on a finer mesh, with the empty bands raised by HSE06's shift. The index is at 633 nm, from ε∞ in a finite field, with that spectrum's dispersion.", "check_against_measurements": {"summary": "Against measurements on deposited films, at their measured densities, this method's mean error, and its root-mean-square error in a change, were: Young's modulus 15% high and 31% (9 cases, and 4 with no value); index 31% high and 76% (10 cases, and 7 with no value); dielectric constant κ 4% low and 23% (13 cases, and 1 with no value). Over amorphous materials of all sorts, they were 1% high and 2% for 50 bond lengths, and 1% high and 13% for 53 coordination numbers. The index did no better than predicting no change. No formation energy or thermal conductivity was compared.", "properties": {"Young's modulus": {"bar": "missed, with an error in a change of 31%, against a bar of 22% and 143% for predicting no change", "least_change_taken_as_resolved": "37%"}, "dielectric constant κ": {"bar": "missed, with an error in a change of 23%, against a bar of 15% and 40% for predicting no change", "least_change_taken_as_resolved": "27%"}, "mean bond length": {"bar": "missed, with an error in a change of 2.7% among films, against a bar of 2% and 22% for predicting no change", "least_change_taken_as_resolved": "4%"}, "mean coordination number": {"bar": "missed, with an error in a change of 13% (15% among films), against a bar of 10% and 69% for predicting no change", "least_change_taken_as_resolved": "17%"}}, "failed": {"refractive index": "an error in a change of 76%, against a bar of 3.5% and 18% for predicting no change"}}, "atoms_in_the_cell": {"O": 8, "Si": 92}, "density_g_per_cm3": 2.261, "youngs_modulus_gpa": 114.724, "mean_coordination": 3.82, "mean_bond_length_angstrom": 2.31, "formation_energy_ev_per_atom": -0.1, "pressure_gpa": -1.448, "bulk_modulus_gpa": 69.249, "shear_modulus_gpa": 46.869, "failures": [], "structure_from_the_learned_potential": {"cubic_cell_side_angstrom": 12.582, "positions_angstrom": {"O": [[5.746, 1.047, 8.665], [6.91, 3.306, 9.371], [8.646, 8.653, 5.595], [6.391, 2.834, 6.861], [3.747, 11.933, 8.239], [4.52, 1.149, 6.455], [4.458, 3.448, 8.552], [6.007, 11.581, 6.896]], "Si": [[5.076, 10.664, 11.032], [0.318, 8.665, 9.606], [2.778, 5.959, 3.925], [5.266, 12.386, 0.03], [5.363, 7.304, 7.475], [0.179, 3.403, 6.481], [10.37, 7.934, 12.438], [2.175, 2.346, 10.506], [3.729, 1.559, 5.041], [0.69, 0.227, 0.236], [12.239, 9.39, 0.245], [0.427, 11.436, 3.554], [11.103, 1.848, 9.561], [10.081, 8.171, 6.331], [4.504, 8.818, 5.736], [9.062, 0.93, 10.339], [9.173, 5.549, 2.932], [9.979, 1.96, 1.298], [10.333, 5.865, 11.24], [3.838, 3.708, 3.864], [2.435, 8.989, 8.713], [9.355, 3.318, 6.059], [6.047, 7.649, 2.202], [3.969, 11.676, 1.955], [11.729, 6.722, 5.254], [9.253, 9.676, 2.914], [0.767, 3.608, 2.177], [5.876, 10.744, 5.432], [8.659, 3.896, 1.335], [6.105, 4.042, 3.662], [7.142, 0.594, 2.833], [10.16, 7.555, 2.188], [1.484, 8.566, 11.648], [7.299, 11.819, 0.962], [3.16, 9.443, 1.985], [8.247, 8.784, 11.97], [0.758, 10.661, 5.781], [0.032, 6.377, 9.068], [5.849, 2.66, 8.353], [7.086, 6.836, 11.254], [3.614, 3.255, 12.178], [7.113, 3.846, 5.809], [10.783, 11.465, 2.683], [1.575, 6.342, 12.447], [2.848, 2.652, 1.937], [7.442, 9.533, 1.45], [9.766, 1.082, 5.53], [12.546, 5.292, 11.147], [9.286, 11.606, 6.617], [8.331, 4.784, 11.798], [2.002, 0.291, 2.184], [1.488, 6.638, 5.871], [5.694, 2.163, 12.347], [12.467, 12.534, 9.11], [11.295, 10.481, 9.091], [8.208, 10.16, 5.028], [0.796, 9.439, 2.339], [7.078, 7.854, 9.051], [12.312, 3.204, 4.206], [9.315, 0.103, 12.504], [7.507, 2.754, 10.807], [11.204, 10.2, 6.775], [12.191, 2.304, 0.618], [5.153, 7.061, 12.566], [1.701, 0.033, 10.622], [2.237, 8.9, 6.366], [10.581, 4.705, 4.591], [5.109, 12.416, 3.863], [8.946, 11.416, 9.07], [1.183, 5.899, 2.161], [12.56, 3.008, 11.021], [3.535, 6.803, 9.068], [3.617, 5.623, 11.541], [7.08, 6.175, 3.756], [0.83, 0.081, 6.966], [9.445, 0.729, 3.277], [3.801, 9.014, 12.284], [12.29, 7.465, 3.086], [4.16, 7.933, 3.545], [10.804, 3.502, 7.897], [7.307, 9.963, 10.122], [12.033, 1.254, 5.465], [8.807, 6.858, 7.743], [1.912, 5.513, 7.926], [2.032, 2.003, 6.644], [10.416, 5.625, 8.886], [5.01, 0.09, 7.562], [2.814, 3.31, 8.412], [6.731, 2.691, 1.867], [11.332, 11.528, 0.406], [7.047, 6.129, 6.223], [3.295, 11.066, 9.586]]}}, "structure_relaxed_by_dft": {"cubic_cell_side_angstrom": 12.582, "positions_angstrom": {"O": [[5.776, 1.049, 8.667], [6.94, 3.31, 9.364], [8.655, 8.639, 5.55], [6.36, 2.866, 6.858], [3.745, 11.957, 8.245], [4.57, 1.118, 6.445], [4.47, 3.438, 8.609], [6.007, 11.542, 6.929]], "Si": [[5.07, 10.664, 11.028], [0.324, 8.648, 9.612], [2.791, 5.944, 3.903], [5.243, 12.39, 0.029], [5.346, 7.321, 7.473], [0.194, 3.423, 6.522], [10.368, 7.934, 12.419], [2.164, 2.321, 10.514], [3.767, 1.619, 5.077], [0.67, 0.2, 0.226], [12.22, 9.394, 0.279], [0.429, 11.464, 3.555], [11.116, 1.841, 9.571], [10.084, 8.175, 6.318], [4.5, 8.831, 5.712], [9.069, 0.925, 10.34], [9.195, 5.543, 2.933], [9.973, 1.975, 1.311], [10.321, 5.865, 11.225], [3.838, 3.718, 3.839], [2.422, 8.984, 8.683], [9.363, 3.322, 6.078], [6.059, 7.647, 2.186], [3.969, 11.651, 1.966], [11.729, 6.706, 5.259], [9.268, 9.681, 2.905], [0.746, 3.62, 2.183], [5.878, 10.744, 5.448], [8.655, 3.911, 1.335], [6.118, 4.051, 3.668], [7.129, 0.61, 2.843], [10.168, 7.552, 2.181], [1.462, 8.583, 11.667], [7.273, 11.828, 0.97], [3.15, 9.42, 1.989], [8.24, 8.782, 11.971], [0.759, 10.652, 5.768], [0.033, 6.373, 9.041], [5.862, 2.665, 8.362], [7.09, 6.824, 11.247], [3.602, 3.242, 12.177], [7.124, 3.858, 5.817], [10.78, 11.485, 2.701], [1.555, 6.356, 12.443], [2.82, 2.658, 1.931], [7.441, 9.545, 1.456], [9.768, 1.098, 5.538], [12.543, 5.295, 11.126], [9.292, 11.616, 6.605], [8.337, 4.779, 11.793], [1.998, 0.271, 2.152], [1.502, 6.62, 5.855], [5.698, 2.163, 12.346], [12.466, 12.52, 9.107], [11.304, 10.458, 9.08], [8.203, 10.15, 5.013], [0.788, 9.446, 2.354], [7.064, 7.869, 9.05], [12.352, 3.211, 4.245], [9.294, 0.121, 12.52], [7.526, 2.747, 10.8], [11.208, 10.203, 6.755], [12.186, 2.291, 0.624], [5.168, 7.061, 12.556], [1.695, 0.002, 10.626], [2.236, 8.892, 6.347], [10.593, 4.689, 4.592], [5.101, 12.424, 3.873], [8.948, 11.415, 9.062], [1.186, 5.907, 2.149], [12.561, 3.01, 11.032], [3.512, 6.794, 9.037], [3.6, 5.627, 11.557], [7.096, 6.183, 3.743], [0.832, 0.063, 6.963], [9.434, 0.742, 3.286], [3.799, 9.009, 12.28], [12.293, 7.466, 3.092], [4.178, 7.915, 3.534], [10.817, 3.507, 7.915], [7.295, 9.974, 10.132], [12.043, 1.26, 5.472], [8.792, 6.878, 7.737], [1.895, 5.474, 7.905], [2.024, 1.986, 6.671], [10.403, 5.645, 8.872], [5.033, 0.081, 7.582], [2.833, 3.296, 8.428], [6.728, 2.704, 1.866], [11.299, 11.525, 0.417], [7.035, 6.146, 6.212], [3.289, 11.053, 9.564]]}}, "run_times": ["melt and quenches on learned NEPs in LAMMPS, and an anneal on PET-MAD-S 1.6, 6 runs (100 atoms): 2,484 to 3,308 s each on 4 vCPUs (AMD EPYC).", "r²SCAN+rVV10 relaxation in VASP, 6 runs (100 atoms): 368 to 1,954 s each on 16 vCPUs (AMD EPYC).", "r²SCAN response to a field in VASP, with no result: 195 s on 16 vCPUs (AMD EPYC).", "r²SCAN+rVV10 elastic constants in VASP, 6 runs (100 atoms): 1,213 to 2,177 s each on 16 vCPUs (AMD EPYC, Intel Xeon).", "HSE06 levels in VASP, 4 runs (100 atoms): 141 to 361 s each on 16 vCPUs (AMD EPYC, Intel Xeon).", "r²SCAN optical spectrum in VASP, 4 runs (100 atoms): 528 to 1,384 s each on 16 vCPUs (AMD EPYC, Intel Xeon).", "r²SCAN response to a field in VASP, 3 runs (100 atoms): 1,619 to 2,551 s each on 16 vCPUs (AMD EPYC).", "r²SCAN+rVV10 force constants in VASP, 3 runs (100 atoms): 795 to 1,614 s each on 16 vCPUs (AMD EPYC, Intel Xeon)."]}